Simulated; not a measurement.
{"formula": "CuV2(NH3)2O6", "space_group": "P2/c", "property": "relaxed structure and formation energy", "method": {"name": "r²SCAN+U (U = 3 eV on Cu and 1 eV on V)", "program": "dft", "known_error": "On oxides, oxysalts and halides of mono- and divalent Cu in our tests, each left out of the fit of its elements' energies, it missed measured formation enthalpies by 0.02 eV per atom on average. Its competing phases and elements may have used any of our builds. Put on one zero, their energies agreed within 0.13 meV per atom in nine of ten, but about one magnetic run in fifty ended in another state."}, "notes": ["The hull is built from a list of measured and predicted phases of these elements, in the same method. Most of those were relaxed by a learned potential and then loosely by DFT, which in a few left the potential's cell as it was.", "The energies of the metals with a U, and of O₂, F₂ and Cl₂, each have a shift that is fitted to measured formation enthalpies.", "The formation energy leaves out zero-point energy, which matters with so much hydrogen, and in our tests those of compounds rich in N–H bonds lay 0.06 to 0.19 eV per atom below their measured enthalpies.", "A label such as O1 counts that element's sites, in the structure's order.", "In our tests on ten oxides and oxychlorides of divalent Cu, the gap in r²SCAN with a U missed measured ones by 0.4 eV on average, and was from 1.0 too narrow to 0.4 too wide.", "r²SCAN+U can choose the wrong magnetic order, or give one to a crystal that really has none."], "caution": "Some of these results are doubtful; see the notes after them.", "values": {"formation_energy_eV_per_atom": -1.276, "energy_above_hull_meV_per_atom": 67, "band_gap_eV": 2.34, "gap_is_direct": false, "least_direct_gap_eV": 2.43, "density_g_per_cm3": 2.82, "volume_Å3_per_atom": 10.22, "magnetic_order": "antiferromagnetic", "kind_of_order_is_decided_in_this_method": false, "net_moment_μB_per_formula_unit": 0.0, "dimensions_of_bonding": 2, "is_polar": false, "nearest_neighbours_Å": {"N–H": 1.02, "V–O": 1.62, "Cu–O": 1.97}, "neighbours": {"Cu": "4 O (2 at 1.97 and 2 at 2.60 Å) and 2 N at 1.98 Å", "V": "4 O (1 at 1.62, 1 at 1.68 and 2 at 1.78 Å) [VO₄ tetrahedron, uneven bonds, angles 105 to 111°]", "O1": "2 V at 1.78 Å (139° apart)", "O2": "2 V at 1.78 Å (168° apart)", "O3": "1 V at 1.68 Å and 1 Cu at 1.97 Å (V–O–Cu 133°)", "O4": "1 V at 1.62 Å and 1 Cu at 2.60 Å (V–O–Cu 124°)", "N": "3 H at 1.02 Å and 1 Cu at 1.98 Å", "H1": "1 N at 1.02 Å, facing 1 O at 2.16 Å (N–H···O 159°)", "H2 and H3": "1 N at 1.02 Å, facing 1 O at 2.41 to 2.44 Å (N–H···O 136 to 150°)"}, "shortest_distances_of_other_pairs_Å": {"V–V": 3.34, "Cu–V": 3.35}, "lowest_mixture_of_other_formulas": [{"formula": "V(OH)3", "space_group": "R-3", "share_of_atoms": 0.824, "formation_energy_eV_per_atom": -1.63, "structure_is_by_analogy": true}, {"formula": "N2", "share_of_atoms": 0.118}, {"formula": "Cu", "share_of_atoms": 0.059}], "energy_above_that_mixture_meV_per_atom": 67}, "structure": {"cell": {"a": 5.612, "b": 5.603, "c": 11.051, "beta": 91.26}, "sites": [["Cu", "2a", 0, 0, 0], ["V", "4g", 0.235, 0.4539, 0.1595], ["O", "2e", 0, 0.5646, 0.25], ["O", "2f", 0.5, 0.4883, 0.25], ["O", "4g", 0.1913, 0.1638, 0.1267], ["O", "4g", 0.2485, 0.3857, 0.5378], ["N", "4g", 0.2598, 0.0596, 0.8851], ["H", "4g", 0.2122, 0.0233, 0.7975], ["H", "4g", 0.3158, 0.232, 0.8894], ["H", "4g", 0.4025, 0.0455, 0.4062]], "relaxed_in": "r²SCAN+U (U = 3 eV on Cu and 1 eV on V)", "before_relaxation": {"source": "a calculated one from the Open Quantum Materials Database", "space_group": "Pc", "cell": {"a": 5.532, "b": 5.48, "c": 10.978, "beta": 90.16}, "sites": [["Cu", "2a", 0, 0.0024, 0], ["V", "2a", 0.2324, 0.4558, 0.3414], ["V", "2a", 0.7602, 0.4524, 0.1542], ["O", "2a", 0.1833, 0.1547, 0.3693], ["O", "2a", 0.253, 0.3813, 0.9677], ["O", "2a", 0.4974, 0.4866, 0.249], ["O", "2a", 0.7397, 0.3905, 0.5266], ["O", "2a", 0.8071, 0.1503, 0.1282], ["O", "2a", 0.9984, 0.4164, 0.746], ["N", "2a", 0.267, 0.0633, 0.6147], ["N", "2a", 0.733, 0.0611, 0.8846], ["H", "2a", 0.2221, 0.0134, 0.7023], ["H", "2a", 0.3082, 0.2457, 0.6149], ["H", "2a", 0.4218, 0.0289, 0.0917], ["H", "2a", 0.6042, 0.1797, 0.9167], ["H", "2a", 0.6501, 0.1007, 0.3644], ["H", "2a", 0.8035, 0.133, 0.8062]]}}, "notes_on_the_results": {"notes": ["DFT reaches this structure both by itself and after a learned potential has taken the relaxation's first steps. No distortion of lower symmetry was looked for, except any that an order of spins or orbitals brings, so the crystal may be unstable against one.", "The lowest orders that were compared lie within 1 meV per magnetic atom of each other, so in this method the crystal would order only below about 10 K, if at all, unless other pairs of spins couple more strongly.", "The crystal's relaxation began in space group Pc with 34 atoms in the primitive cell, and ended within 0.03 Å of the higher symmetry of space group P2/c.", "Through its 4 O and 2 N, Cu shares corners with 4 V. Through its 4 O, V shares corners with 2 Cu and 2 V (V–O–V 139 to 168°).", "The strongest bonds, judged by their lengths, form layers, and the shortest contact between those is O–H at 2.44 Å. Between atoms other than H it is Cu–O at 2.60 Å.", "The formation energy is relative to Cu's fitted energy, V's fitted energy, O₂'s fitted energy, N₂ molecules and H₂ molecules.", "No other structure of this formula was found to lie lower.", "The lowest calculated mixture of competing phases rests on the fitted energy of Cu, with which that metal's compounds are usually off by 0.1 eV for each of its atoms, and seldom by over 0.3. Alloys and other metal-rich compounds of Cu are left out in r²SCAN+U, and one of them might lower the mixture.", "The magnetic order is undecided, since the lowest states are too close to rank with confidence.", "The gap depends on the order: in r²SCAN+U and on the same k-points, another state, with a net moment of 1.0 μB per formula unit, has a gap that is 0.11 eV narrower.", "Occupations of the d shells' natural orbitals, out of 1 for each spin, with U = 3 eV on Cu and 1 eV on V: Cu, majority 1.00, 0.99 × 3, 0.98 and minority 1.00, 0.99 × 2, 0.98, 0.35; V, 0.38, 0.35, 0.32, 0.29, 0.28 in both spins.", "The electrons with a U may settle in several states, and this is the lowest that a search found in this cell.", "The band gap is indirect, from Γ to a point near k = (0.19, 0.46, 0.28). The least direct gap lies at the zone-boundary point k = (0, 0.5, 0). Here k is in the reciprocal axes of the conventional cell."]}, "run_times": {"relaxation_and_ground_state": ["The learned potential PET-OMat, first guess at the structure, which DFT may not use (34 atoms): 12 s on 4 vCPUs (Intel Xeon).", "r²SCAN+U single point, 21 runs (spin-polarised): from 7 s (34 atoms, 24 k-points, light settings) to 74 s (68 atoms, 12 k-points, light settings) on 16 vCPUs, summing to 7.7 min.", "r²SCAN+U single point (34 atoms, 24 k-points, light settings): 9 s on 4 vCPUs (AMD EPYC).", "r²SCAN+U search for the lowest filling of the orbitals, 3 runs (34 atoms, 8 k-points, spin-polarised, light settings): 16 to 40 s each on 4 vCPUs (AMD EPYC), summing to 95 s.", "r²SCAN+U relaxation, 7 runs (spin-polarised): from 15 s (34 atoms, 18 k-points, 8 steps) to 99 s (68 atoms, 12 k-points, 11 steps) on 16 vCPUs, summing to 6.9 min.", "r²SCAN+U single point with band energies, 2 runs (34 atoms, 120 k-points, spin-polarised): 59 s (bands at 107 k-points) and 85 s (bands at 30 k-points) on 16 vCPUs.", "Together these used 4.7 vCPU-hours."]}}